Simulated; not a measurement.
{"formula": "CaFe2O4", "space_group": "Pmmn", "property": "altermagnetism and spin splitting", "method": {"name": "r²SCAN+U (U = 2.5 eV on Fe)", "program": "dft", "known_error": "Its classing of a given order agreed with a second analysis for all 137 antiferromagnets in our tests, and r²SCAN overstated the largest splitting by 40% in the one metal that we set against photoemission (Yang et al., arXiv:2405.12575)."}, "notes": ["These values belong to the calculated collinear order, which may well not be the real one, and another order would have others.", "The remaining notes are on the crystal's structure and ground state.", "In our tests on oxides, the gap in r²SCAN with a U missed measured ones by 0.5 eV on average, and was about as often too wide as too narrow.", "r²SCAN+U can choose the wrong magnetic order, or give one to a crystal that really has none."], "caution": "The crystal's structure or ground state is in some doubt; see the notes after the results.", "values": {"is_altermagnet": true, "largest_spin_moment_within_a_sphere_μB": 4.0, "wave_type": "d", "mean_splitting_in_the_top_1_eV_of_filled_states_eV": 0.002, "mean_splitting_in_the_bottom_1_eV_of_empty_states_eV": 0.0, "largest_splitting_in_those_filled_states_eV": 0.028, "is_clearly_below_other_sorts_of_order": null, "best_other_order_less_best_altermagnet_meV_per_magnetic_atom": 0.7}, "measured": ["Measured on CaFe2O4 (Pnma): ordered moment 4 μB (for Fe, 4.2 K)."], "structure": {"origin_choice": 2, "cell": {"a": 5.954, "b": 11.119, "c": 5.171}, "sites": [["Ca", "2a", 0.25, 0.25, 0.1423], ["Ca", "2b", 0.25, 0.75, 0.4688], ["Fe", "4c", 0, 0, 0], ["Fe", "4e", 0.25, 0.016, 0.5032], ["O", "4e", 0.25, 0.0984, 0.8409], ["O", "4e", 0.25, 0.5899, 0.1822], ["O", "8g", 0.0025, 0.6044, 0.6661]], "relaxed_in": "r²SCAN+U (U = 2.5 eV on Fe)", "starting_structure": "a calculated one from the Alexandria database"}, "ground_state": {"method": "r²SCAN+U", "program": "dft", "energy_above_hull_meV_per_atom": 46, "magnetic_order": "antiferromagnetic"}, "notes_on_the_results": {"notes": ["In the calculated order, spins are parallel out to 5.17 Å, and opposed in all of the Fe2–Fe2 pairs at 5.20 Å and in all of the Fe1–Fe1 pairs at 5.56 Å. An element's sites are numbered as they come in the structure. The real crystal's pattern can be another.", "It is an altermagnet, of d-wave type. No translation or inversion takes one spin's atoms to the other's, but a twofold rotation does. So the two spins' bands are split, with a sign that changes across two surfaces through Γ. Of the orders that were searched, the best that isn't an altermagnet lies 1.4 meV per Fe higher. An order that alternates from cell to cell is no altermagnet. For each of the 7 distinct ways to double the cell, the one that is most like this order was also run, with no atom moved from this order's own relaxed structure. The lowest of those, which alternates across the (010) planes, lies 0.7 meV per Fe higher. The energy that is given for the best other order counts the lowest of the doubled cells too.", "The splittings leave out spin–orbit coupling, and are between each band and the same band of the other spin at its k-point. A mean splitting is over a mesh of 251 k-points that is skewed to keep off the planes where symmetry allows no splitting. The largest splitting found in the top 1 eV of the filled states is 0.028 eV, between −0.91 and −0.88 eV from the valence top, at a point near k = (0, 0.33, 0.29). Bands are paired in order of energy, which understates a splitting where they cross. Here k is in the reciprocal axes of the conventional cell.", "The remaining notes are on the crystal's structure and ground state.", "The crystal lies 46 meV per atom above another structure of this formula, one from the Materials Project in space group Pnma."]}, "run_times": {"this_property": ["r²SCAN+U single point with band energies (28 atoms, 120 k-points, bands at 125 k-points, spin-polarised): 63 s on 16 vCPUs (AMD EPYC).", "r²SCAN+U single point, 8 runs (spin-polarised): from 20 s (28 atoms, 64 k-points) to 58 s (56 atoms, 32 k-points) on 16 vCPUs (AMD EPYC), summing to 5.1 min.", "Together these used 98 vCPU-minutes."]}}